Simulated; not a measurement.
{"formula": "Au3Ge4", "space_group": "C2/m", "property": "Mössbauer parameters", "of": {"nucleus": "197Au"}, "method": {"name": "r²SCAN", "program": "dft", "known_error": "Those of linear gold(I) were 11 to 38% too small, and those of square-planar gold(III) up to 1.9 mm/s off, most of all where the measured one is near zero."}, "notes": ["Spin–orbit coupling is left out, which can move the gradients at and beside Au. In our tests it moved some heavy elements' by next to nothing, and Bi's in Bi₂Se₃ by over half.", "The line was fitted to shifts from −1.47 to +2.45 mm/s, so one outside that range may be further off."], "values": {"sites": {"Au1": {"isomer_shift_mm_per_s": null, "quadrupole_splitting_mm_per_s": -1.51, "Vzz_1e21_V_per_m2": -14.0, "asymmetry": 0.29, "Vzz_axis": "at 12° to its shortest bond (to Ge)"}, "Au2": {"isomer_shift_mm_per_s": null, "quadrupole_splitting_mm_per_s": -0.5, "Vzz_1e21_V_per_m2": -4.33, "asymmetry": 0.73, "Vzz_axis": "at 58° to its shortest bond (to Ge)"}}}, "structure": {"cell": {"a": 7.831, "b": 3.956, "c": 9.823, "beta": 112.77}, "sites": [["Au", "2a", 0, 0, 0], ["Au", "4i", 0.0245, 0, 0.3083], ["Ge", "4i", 0.2371, 0, 0.597], ["Ge", "4i", 0.3635, 0, 0.1172]], "relaxed_in": "r²SCAN", "starting_structure": "a calculated one from the Alexandria database"}, "ground_state": {"method": "r²SCAN", "program": "dft", "energy_above_hull_meV_per_atom": 133, "magnetic_order": "none"}, "notes_on_the_results": {"notes": ["The parameters are for atoms at rest. Velocities are for the γ ray of 77.3 keV. The splitting has the sign of eQVzz, for the ground level's tabulated quadrupole moment Q of +547 mb (Stone, IAEA, INDC(NDS)-0833, 2021). A site's number counts its element's sites in the structure's order.", "At Au1 the isomer shift comes out as +2.74 mm/s.", "At Au2 the isomer shift comes out as +3.14 mm/s.", "By Löwdin's projections in the DFT code, Au1's d orbitals hold 9.52 electrons, and dxy + dx²−y² − (dxz + dyz)/2 − dz² is +0.06, with z along the axis of Vzz; Au2's d orbitals hold 9.53 electrons, and dxy + dx²−y² − (dxz + dyz)/2 − dz² is +0.04, with z along the axis of Vzz. These counts move charge from anions to cations, so they compare only between sites with like neighbours, and to about 0.03 electron. A positive imbalance makes Vzz more positive, but uneven p orbitals, which aren't counted, often outweigh it.", "The isomer shift is against a source in Pt, from the density at the nucleus by a straight line that is fitted to the measured shifts of 12 sites. It misses those by nearly a fifth of their range, so the shift isn't given as a value."]}, "run_times": {"this_property": ["r²SCAN single point with electric field gradients (7 atoms, 3,240 k-points): 83 s on 16 vCPUs (Intel Xeon).", "r²SCAN single point with electric field gradients on a coarser k-mesh as a check (7 atoms, 1,536 k-points): 2.2 min on 4 vCPUs (Intel Xeon).", "r²SCAN single point (7 atoms, 735 k-points): 11 s on 16 vCPUs (AMD EPYC).", "Together these used 34 vCPU-minutes."]}}